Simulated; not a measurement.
{"formula": "Y2Zr2S7", "space_group": "Imm2", "property": "orbital make-up of the electronic states", "method": {"name": "r²SCAN, with Löwdin's projections of the states", "program": "our DFT code", "known_error": "In our tests on 61 crystals, our DFT code and VASP agreed within 0.05 eV on a centre and 1 point on a share nine times in ten, but another choice of orbitals often changes a share by 10 to 60% of itself, and typically moves a centre by 0.1 eV, or by 0.3 for an early metal's d and 0.7 for a metal's p."}, "notes": ["Our DFT code projects the states on free atoms' orbitals, made orthogonal by Löwdin's method, and our own script averages over energy, so counts and shares are approximate.", "A shell's centre is the mean energy of the middle 80% of its filled states, over all its element's atoms, and its marks are the means around their 10% and 90% points. Its count includes its share of the bonds, so a formally empty shell has one too.", "Energies are from the valence-band top, and states are counted down to −17 eV. A shell may have gaps between its marks, so its centre is a mean and needn't be a level. Weight in a distant band can pull a mark far out, and the centre too.", "The shares of the highest filled and the lowest empty state are means over any states that are degenerate with them. Those within 0.3 eV can differ, since a flatter band nearby can outweigh that state.", "The rest of the states lies in shells that aren't named, such as most elements' outer s, or in no orbital, as between the atoms. Most metals' empty p shells aren't projected on, so their neighbours' counts and shares take in part of that weight.", "The d shell of Y is wide enough to take in part of the neighbours' states, so its weight in the filled states can be too high."], "caution": "The crystal's structure or ground state is in some doubt; see the notes after the results.", "structure": {"cell": {"a": 3.802, "b": 13.736, "c": 8.365}, "sites": [["Y", "4d", 0, 0.2325, 0], ["Zr", "2a", 0, 0, 0.2576], ["Zr", "2b", 0, 0.5, 0.204], ["S", "2a", 0, 0, 0.926], ["S", "4d", 0, 0.1035, 0.5236], ["S", "4d", 0, 0.319, 0.2962], ["S", "4d", 0, 0.3725, 0.7082]], "relaxed_in": "r²SCAN", "starting_structure": "a calculated one from the Alexandria database"}, "values": {"filled_shells": {"Y 4d": {"electrons_per_atom": 1.8, "centre_eV": null, "lower_mark_eV": null, "upper_mark_eV": -1.4}, "Zr 4d": {"electrons_per_atom": 2.6, "centre_eV": null, "lower_mark_eV": null, "upper_mark_eV": -1.6}, "S 3p": {"electrons_per_atom": 4.7, "centre_eV": -3.0, "lower_mark_eV": -5.0, "upper_mark_eV": -1.1}}, "shares_within_0.3_eV_of_the_valence_band_top_percent": {"S 3p": 92, "Zr 4d": 3, "Y 4d": 2, "the rest": 3}, "shares_within_0.3_eV_of_the_conduction_band_bottom_percent": {"Zr 4d": 69, "S 3p": 13, "Y 4d": 9, "the rest": 8}, "shares_of_the_highest_filled_state_percent": {"S 3p": 94, "Zr 4d": 2, "Y 4d": 2, "the rest": 2}, "shares_of_the_lowest_empty_state_percent": {"Zr 4d": 62, "Y 4d": 17, "S 3p": 11, "the rest": 10}}, "ground_state": {"method": "r²SCAN", "program": "our DFT code", "energy_above_hull_meV_per_atom": 85, "magnetic_order": "none"}, "notes_on_the_results": {"notes": ["Part of Y 4d lies far down, among the s bands, which pull its lower mark down to −12.5 eV, and can pull its centre too, which comes out at −4.25 eV, so neither is given as a value.", "Part of Zr 4d lies far down, among the s bands, which pull its lower mark down to −10.3 eV, and can pull its centre too, which comes out at −3.82 eV, so neither is given as a value.", "The remaining notes are on the crystal's structure and ground state.", "In r²SCAN, a gap as narrow as this crystal's is often half the real one, or less."]}, "run_times": {"this_property": ["Our DFT code, r²SCAN single point with density of states (11 atoms, 9×9×9 k-mesh, 16×16×16 k-mesh for the density of states): 97 s on 16 vCPUs (AMD EPYC)."]}}